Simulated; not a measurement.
{"formula": "Sr6SeS5", "space_group": "C2/m", "property": "point defect", "of": {"defect": "interstitial S"}, "method": {"name": "r²SCAN+rVV10 supercell at one k-point, searched from several starting structures in PBEsol, corrected for its size, and set against HSE06's band edges", "program": "VASP 6.6.1, with our DFT code for the band edges and the permittivity, and pydefect 0.10.1 for the correction"}, "notes": ["Charges from +2 to −2 were calculated, in a supercell of 48 atoms whose images lie 11.3 Å apart. There, at one mean-value k-point, away from Γ, VASP relaxed 17 defect structures with PBEsol, and then, with r²SCAN+rVV10, the best at each charge that the defect held. A relaxation stops, often at its first step in the second functional, once it is predicted to gain under 4 meV more in the first or 8 meV in the second, and that gain is counted. One that runs out of steps may have up to 50 meV left. The size correction (after Kumagai and Oba) uses a static permittivity of 10.3.", "The remaining notes are on the crystal's structure and ground state.", "The gap in r²SCAN+rVV10 is typically 20 to 30% too narrow, by our tests."], "caution": "Some of these results are doubtful; see the notes after them.", "structure": {"cell": {"a": 7.416, "b": 12.844, "c": 7.414, "beta": 109.48}, "sites": [["Sr", "4i", 0.2543, 0, 0.7466], ["Sr", "8j", 0.2464, 0.3306, 0.7477], ["Se", "2a", 0, 0, 0], ["S", "2d", 0, 0.5, 0.5], ["S", "4g", 0, 0.3333, 0], ["S", "4h", 0, 0.1659, 0.5]], "relaxed_in": "r²SCAN+rVV10", "starting_structure": "a calculated one from the Alexandria database"}, "values": {"host_band_gap_eV": 3.35, "stable_charges": [1, 0, -2], "transition_levels": [{"charges": "+1/0", "above_valence_band_eV": 0.33, "below_conduction_band_eV": 3.02}, {"charges": "0/-2", "above_valence_band_eV": 3.2, "below_conduction_band_eV": 0.16}], "formation_energy_with_fermi_level_at_valence_band_top_eV": {"+2": 1.29, "+1": 1.26, "0": 1.59, "-1": 5.23, "-2": 7.98}, "formation_energy_with_fermi_level_in_mid_gap_eV": 1.59, "growth_for_these_energies": {"favours_the_defect": "most", "chemical_potentials_from_elements_at_0_K_eV": {"S": -0.2}, "in_equilibrium_with": ["elemental Se", "solid SrS from the Materials Project", "solid SrSe from the Materials Project"]}, "opposite_growth": {"chemical_potentials_from_elements_at_0_K_eV": {"S": -4.98}, "in_equilibrium_with": ["elemental Sr", "solid SrS from the Materials Project"], "adds_to_formation_energy_eV": 4.78}, "unpaired_electrons": {"+1": 1, "0": 0, "-2": 0}, "capture_of_a_carrier": {"charge_before": -2, "captures": "hole", "zero_phonon_line_eV": 2.76, "relaxation_energy_eV": 1.05, "mean_phonon_energy_meV": 16, "huang_rhys_factor": 64.8, "classical_barrier_to_nonradiative_capture_eV": 0.7, "emission_peak_if_radiative_eV": 1.71, "emission_width_at_300_K_eV": 0.56}}, "ground_state": {"method": "r²SCAN+rVV10", "program": "our DFT code", "energy_above_hull_meV_per_atom": 4, "magnetic_order": "none"}, "notes_on_the_results": {"notes": ["Aligned by the mean electrostatic potential, HSE06's valence-band top lies 0.38 eV below r²SCAN+rVV10's, and its conduction-band bottom 0.21 eV above r²SCAN+rVV10's, whose gap is 2.76 eV with the supercell's settings. Unless it is said below, a deep level stays put while those edges move, so its depth changes by that edge's shift.", "The level (0/−2) takes more than one electron at once (negative U), and there the charge −1 lies 0.44 eV higher.", "At a charge of −2, it has 4 Sr at 2.66 Å and 4 S at 3.08 Å. At a charge of 0, it has 1 S at 2.09 Å, and one S atom has moved 1.0 Å away from it. At a charge of +1, with one unpaired electron and 55% of the atoms' spin on two S, it has 1 S at 2.05 Å, and one S atom has moved 1.0 Å away from it.", "At a charge of +2 it or the atoms near it can rearrange, but the best such structure that was found misses being stable by 0.03 eV where it comes nearest: it has 2 S at 2.15 to 2.57 Å and 1 Se at 2.52 Å, and one Sr atom has moved 0.7 Å away from it.", "These energies put the crystal 4 meV per atom above its competing phases of other formulas, which is within the functional's error, so it is taken as level with them, which narrows the chemical potentials' range or fixes them. From its element at 0 K, whatever else that would form, it costs 0.20 eV less.", "At a charge of −2 the defect can capture a hole from the valence-band top, which frees 2.76 eV. The atoms then move, by 7.4 amu^½ Å in mass-weighted distance, and give 1.05 eV to phonons, so the emission peaks at 1.71 eV. Of that relaxation, 0.28 eV is the correction for the cell's size, mostly for the ions' polarisation beyond it. The motion and its forces are only those within the cell. By the forces that set off that motion, the phonons' mean energy is 16 meV, and so the Huang–Rhys factor is 65. That makes the band 0.31 eV wide at half its height in the cold, and 0.56 eV at 300 K. The two states' parabolas cross 0.70 eV up, which is the classical barrier to capture without light. Any error in HSE06's gap passes into these energies. This capture is at the level (−1/−2), 2.76 eV above the valence-band top and 0.60 eV below the conduction-band bottom. That isn't among the levels above, since the state at a charge of −1 misses being stable by 0.44 eV where it comes nearest. In that state, with one unpaired electron and 79% of the atoms' spin on two S, it has 2 S at 2.58 to 2.92 Å and 4 Sr at 2.64 to 3.03 Å. Stiff modes rule the phonons' mean energy, so the Huang–Rhys factor is a lower bound. In our tests in GaN, this method's emission peaks were 0.15 to 0.9 eV too low.", "That near the conduction-band bottom, and at so high a charge, (0/−2) may not lie in the gap at all, given the error of the correction for the cell's size.", "The level (+1/0) lies inside r²SCAN's own valence band, and would leave the gap if it moved with that edge to HSE06's. The level (0/−2) lies inside r²SCAN's own conduction band, and would leave the gap if it moved with that edge to HSE06's. Each charge's spin was chosen at a k-point that splits degenerate levels, and in PBEsol unless another came close there, so a higher one may be the true one. Only its likeliest places were calculated, so a lower one may have been missed. Only the nearest neighbours are listed, so longer bonds may be left out. HSE06 often makes so wide a gap too narrow, by a few tenths of an eV or, in the widest, by over 2 eV, so levels may lie further from one edge or both than is given, and one just inside the true gap may be missed. The edges' error also passes into the formation energies of charged states, and of those with a shallow or localised carrier."], "on_the_method": {"known_error": "This sort of defect wasn't checked systematically, but donors' levels deeper than 0.1 eV were 0.4 eV from measured ones on average, and anion vacancies' 0.6 eV; formation energies were 0.5 eV off for Schottky and Frenkel pairs, nearly all in halides, and a like calculation of neutral oxygen vacancies was 0.8 eV off."}}, "run_times": {"this_property": ["Our DFT code, r²SCAN single point, 2 runs (12 atoms): 9 s (3×3×3 k-mesh) and 21 s (5×5×5 k-mesh) on 4 vCPUs (AMD EPYC).", "Our DFT code, r²SCAN single point with band energies (12 atoms, 3×3×3 k-mesh, bands at 77 k-points): 9 s on 16 vCPUs (AMD EPYC).", "Our DFT code, r²SCAN single point with band energies, 2 runs (12 atoms, 3×3×3 k-mesh): 11 s (bands at 17 k-points) and 13 s (bands at 18 k-points) on 4 vCPUs (AMD EPYC).", "Our DFT code, HSE06 single point with band energies, 2 runs (12 atoms, 3×3×3 k-mesh): 45 s (bands at 3 k-points) and 54 s (bands at 1 k-point) on 16 vCPUs (AMD EPYC).", "Our DFT code, r²SCAN single point with band energies (12 atoms, 4×4×4 k-mesh, bands at 4 k-points): 11 s on 4 vCPUs (AMD EPYC).", "Our DFT code, r²SCAN DFPT Γ-point phonons, permittivity and Born charges with their ground state (12 atoms, 3×3×3 k-mesh, further k-points of its own for the field's response): 36 s on 16 vCPUs (AMD EPYC).", "pydefect, finite-size charge corrections, 18 runs: 2 to 3 s each on 4 vCPUs, summing to 37 s.", "Its runs, timed or not, include those on the perfect crystal, and any on an element, but not those behind its hull of competing phases."]}}